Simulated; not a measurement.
{"formula": "K2Mn(SO4)2·2H2O", "space_group": "P-1", "property": "the paramagnet's gap, local moments and mass enhancement, from its d electrons' repulsion", "method": {"name": "DFT+DMFT, starting from the crystal as relaxed in r²SCAN+U (U = 1.7 eV on Mn)", "program": "w2dynamics 1.1.5; Quantum ESPRESSO 7.5; TRIQS 4.0.2", "settings": {"double_counting": "following", "bands": "pbesol", "kelvin": 600, "anion_u": true}, "run_in": "PBEsol+DMFT at 600 K", "by_quantity": ["band gap: PBEsol+DMFT at 600 K, paramagnetic"], "in_general": "Dynamical mean-field theory solves open d shells' density–density repulsion by quantum Monte Carlo, without magnetic order, spin–orbit coupling or correlations between atoms. It starts from DFT, with a fixed U lowering anions' p levels. U is from linear response (±0.5 eV), and J 70% of the atom's. Gaps are mostly within 1 eV of measurement (Fe₂O₃'s is nearly doubled), γ within about threefold. Some Mott insulators stay metallic. This calculation starts from PBEsol's bands. In our tests, whose pseudopotentials kept their model core charges, its gaps on r²SCAN's and PBEsol's bands differed by up to about 0.8 eV, either way. On r²SCAN's bands with those pseudopotentials, over a third of the high-spin oxides of Mn, Fe and Co didn't settle, and so got no values. On PBEsol's, the fluoride MnF₂'s gap is 2 to 4 eV too narrow. Quantum ESPRESSO gives the bands and U. TRIQS gives the orbitals and lattice sums, and w2dynamics the Monte Carlo, which TRIQS repeats. Our own scripts run the loop, fit the self-energy, and derive gaps, masses and γ.", "caveats": ["A broad band may give none, though it holds many states. The gap is found from a self-energy that is continued from imaginary frequencies, so gaps that differ by under about 0.4 eV may differ only by noise.", "Hund's coupling, the double counting and the use of a U on anions were chosen here to suit measured gaps, masses and heat capacities, perhaps including this crystal's."]}, "structure": {"cell": {"a": 6.543, "b": 7.312, "c": 10.693, "alpha": 72.76, "beta": 74.07, "gamma": 69.93}, "sites": [["K", "2i", 0.2102, 0.249, 0.0994], ["K", "2i", 0.2635, 0.733, 0.43], ["Mn", "2i", 0.2465, 0.0321, 0.7496], ["H", "2i", 0.1616, 0.4315, 0.7173], ["H", "2i", 0.2638, 0.6563, 0.8612], ["H", "2i", 0.3694, 0.6769, 0.7082], ["H", "2i", 0.3659, 0.3355, 0.7923], ["S", "2i", 0.2559, 0.7748, 0.075], ["S", "2i", 0.2679, 0.2274, 0.4138], ["O", "2i", 0.0746, 0.3693, 0.36], ["O", "2i", 0.1113, 0.8752, 0.1846], ["O", "2i", 0.142, 0.6585, 0.0417], ["O", "2i", 0.1903, 0.1068, 0.5468], ["O", "2i", 0.235, 0.7271, 0.7721], ["O", "2i", 0.2931, 0.3187, 0.729], ["O", "2i", 0.3087, 0.9327, 0.9558], ["O", "2i", 0.3929, 0.087, 0.323], ["O", "2i", 0.4165, 0.3324, 0.4255], ["O", "2i", 0.4646, 0.6446, 0.1184]], "relaxed_in": "r²SCAN+U (U = 1.7 eV on Mn)", "starting_structure": "a measured one from the Crystallography Open Database"}, "values": {"paramagnet's_state_by_DMFT_(insulator_semimetal_bad_metal_damped_metal_or_Fermi_liquid)": "insulator", "paramagnet's_gap_by_DMFT_in_eV": 5.9, "magnetic_ions'_share_of_the_states_at_the_poorer_edge_of_the_gap_by_DMFT_taken_as_0_if_there_is_no_gap_or_a_wide_band_sets_it_in_%": 0, "mass_enhancement_by_DMFT": null, "electronic_heat_capacity_coefficient_γ_by_DMFT_per_formula_unit_in_mJ/(mol_K²)": null, "paramagnet's_largest_lasting_local_moment_along_one_axis_by_DMFT_in_μB": 4.9, "largest_instantaneous_local_moment_along_one_axis_by_DMFT_in_μB": 4.89}, "notes_on_the_results": {"notes": ["DFT+DMFT of the paramagnet at 600 K, by w2dynamics and TRIQS on Quantum ESPRESSO's PBEsol bands without spin. A fixed U, from linear response in other compounds, acts on the p shells: 8 eV on O and 3 eV on S. The d shells have U from linear response and J at 70% of the free atom's: 7.2 and 0.76 eV for Mn.", "The paramagnet is an insulator, with a gap of 5.9 eV, where the bands have none. A wide band with few states sets that gap. The main bodies of states begin 6.5 eV apart, and are 69% Mn d on the filled side and 5% Mn d on the empty one.", "Mn's d shell holds 5.10 electrons with its share of the bonds (5.41 in the bands), and that number fluctuates by ±0.33. Electrons in each orbital, lowest level first: t₂g 1.01; t₂g 1.01; t₂g 1.01; eg 1.04; eg 1.04.", "Mn's moment is 4.89 μB at any instant, as a root mean square along one axis, and 4.88 μB of that lasts rather than being screened. Its d states peak at about −4.7 and +4.2 eV from the middle of the gap. Peaks that lie over 1 eV away are rough, and may merge. A broad band may give none, though it holds many states. The gap is found from a self-energy that is continued from imaginary frequencies, so gaps that differ by under about 0.4 eV may differ only by noise."]}, "run_times": {"this_calculation": ["Quantum ESPRESSO, DFPT@PBEsol linear-response Hubbard U with its ground state (38 atoms, 1 perturbed atom, coarse k-mesh, q-mesh spanning at least 12 Å): 53 min on 16 vCPUs (AMD EPYC)."]}}